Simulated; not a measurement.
{"formula": "SrIrO3", "space_group": "Pnma", "property": "lattice thermal conductivity", "of": {"temperature_K": 300}, "method": {"name": "the phonons' Boltzmann equation with three-phonon, four-phonon and isotope scattering but none by electrons or spins, and wave-like tunnelling between branches, on forces from r²SCAN", "program": "The DFT code, phono3py 4.13 and FourPhonon 1.3, with our own scripts for the force constants", "known_error": "In our test on six metals, against the lattice's part in published calculations that have the electrons' scattering, three came within 15% and three were about 2 to 4 times too high, and four carbides and nitrides that we checked for their high values were 4 to 9 times too high."}, "notes": ["The crystal is taken as perfectly ordered, and any mixing of its elements on one kind of site, as in a solid solution, would usually lower the conductivity, and greatly if their masses differ widely.", "The conductivity is a mean over directions, for the perfect lattice as it is at 0 K, whether or not that survives to this temperature.", "The force constants were fitted to the forces in 70 randomly displaced supercells, without the long-range forces of Born charges, which need a gap.", "The forces are those of the ferromagnetic state that was calculated, at 0 K. Heat that the spins carry is left out, and so is their scattering of phonons. That scattering would lower the lattice's part, above all where the spins are disordered.", "In r²SCAN the crystal has no gap, or one of under 0.1 eV. Heat that electrons carry, which is most of a good metal's, is left out, and so is their scattering of phonons. In our test, InAs, InSb and black phosphorus, whose calculated gaps are under 0.1 eV, came within 13% of their measured conductivities. Cu, TiC and θ-TaN came within 15% of the lattice's part in published calculations that have that scattering, but W was 4 times as high. Al was about 2 to 3.5 times as high as published even without it. TiN, HfN, TaC and NbC, which were checked for their high values, were 4 to 9 times as high as published lattice parts.", "The strongest bonds set the cubic forces' share, which says little of a loosely held atom.", "The carriers' medians are weighted by the heat that each mode carries, and that of the free path needn't be the product of the other two. These medians follow whichever modes still carry the heat, so more scattering can raise them.", "Branches are counted from the lowest at each wavevector.", "The phonons' mesh has 405 wavevectors, and a listed mode's share of the heat is that of all its equivalent wavevectors together. The modes nearest Γ also stand for the longer waves that the mesh misses, so their shares, and those of the lowest frequencies, depend on the mesh.", "Tunnelling between branches is in the conductivity, and is left out of the shares of the heat and of the medians.", "The grains' walls are taken to scatter every phonon. The values by axis within one grain have the bulk crystal's tunnelling.", "An element's sites are numbered in the order in which the structure lists them.", "The heat capacity and the diffusivity too are the vibrations' alone.", "The supercells' electrons are smeared by 0.2 eV, which weakens any anomaly that comes from the Fermi surface.", "Wavevectors q are in the reciprocal axes of the conventional cell.", "The values leave out spin–orbit coupling.", "The remaining notes are on the crystal's structure and ground state.", "A real form can lie above another if it is made at high pressure or temperature. DFT can also misrank two forms, as r²SCAN puts rutile above anatase, and hcp Co above bcc.", "Without a U, r²SCAN can turn an insulating oxide or halide with moments into a metal.", "r²SCAN can give a metal moments that are too large, or that the real one lacks, and can choose the wrong order."], "caution": "The crystal's structure or ground state is in some doubt; see the notes after the results.", "values": {"conductivity_W_per_m_K": 3.8, "conductivity_by_axis_W_per_m_K": {"a": 3.6, "b": 4.0, "c": 3.8}, "isotopically_pure_conductivity_W_per_m_K": 3.8, "conductivity_in_100_nm_grains_W_per_m_K": 3.0, "conductivity_by_axis_within_one_100_nm_grain_W_per_m_K": {"a": 2.9, "b": 3.1, "c": 2.9}, "frequency_below_which_heat_is_carried_in_100_nm_grains_cm-1": {"50%": 72, "90%": 216}, "percent_of_heat_by_the_lowest_three_branches_in_100_nm_grains": 54, "lattice_thermal_diffusivity_mm2_per_s": 1.4, "isochoric_heat_capacity_MJ_per_m3_K": 2.77, "heat_carriers": {"median_free_path_nm": 19, "median_speed_km_per_s": 2.6, "median_lifetime_ps": 6.3, "percent_of_heat_capacity_that_carries_half_the_heat": 0.84}, "frequency_below_which_heat_is_carried_cm-1": {"50%": 60, "90%": 190}, "percent_of_heat_by_frequency_cm-1": {"0 to 50": 35, "50 to 100": 37, "100 to 150": 13, "150 to 200": 7, "200 to 250": 3, "250 to 300": 1, "300 to 350": 0, "350 to 400": 1, "over 400": 4}, "percent_of_heat_by_branch": {"1": 18, "2": 18, "3": 28, "4": 4, "5": 5, "6": 1, "7 to 60": 26}, "modes_that_carry_the_most_heat": [{"branch": 3, "at": "q = (0, 0, 1/9)", "equivalent_wavevectors": 2, "frequency_cm-1": 36, "speed_km_per_s": 5.3, "lifetime_ps": 32, "percent_of_heat": 3.6}, {"branch": 3, "at": "q = (1/9, 0, 1/9)", "equivalent_wavevectors": 4, "frequency_cm-1": 53, "speed_km_per_s": 5.5, "lifetime_ps": 16, "percent_of_heat": 3.5}, {"branch": 3, "at": "q = (0, 1/5, 0)", "equivalent_wavevectors": 2, "frequency_cm-1": 49, "speed_km_per_s": 5.6, "lifetime_ps": 20, "percent_of_heat": 3.5}, {"branch": 3, "at": "q = (1/9, 1/5, 1/9)", "equivalent_wavevectors": 8, "frequency_cm-1": 70, "speed_km_per_s": 5.2, "lifetime_ps": 8.7, "percent_of_heat": 3.5}, {"branch": 3, "at": "q = (1/9, 1/5, 0)", "equivalent_wavevectors": 4, "frequency_cm-1": 60, "speed_km_per_s": 5.5, "lifetime_ps": 14, "percent_of_heat": 3.5}, {"branch": 3, "at": "q = (0, 1/5, 1/9)", "equivalent_wavevectors": 4, "frequency_cm-1": 59, "speed_km_per_s": 5.3, "lifetime_ps": 13, "percent_of_heat": 3.1}, {"branch": 3, "at": "q = (1/9, 0, 0)", "equivalent_wavevectors": 2, "frequency_cm-1": 35, "speed_km_per_s": 5.2, "lifetime_ps": 27, "percent_of_heat": 2.9}, {"branch": 2, "at": "q = (1/9, 1/5, 1/9)", "equivalent_wavevectors": 8, "frequency_cm-1": 37, "speed_km_per_s": 2.7, "lifetime_ps": 15, "percent_of_heat": 1.6}], "heat_capacity_weighted_anharmonic_linewidth_percent_of_frequency": 4.0, "cubic_forces_at_classical_thermal_displacements_percent_of_harmonic": 19, "four_phonon_percent_of_heat_carrying_phonons_scattering": 12, "tunnelling_percent_of_conductivity": 13}, "structure": {"cell": {"a": 5.594, "b": 7.883, "c": 5.581}, "sites": [["Sr", "4c", 0.0381, 0.25, 0.4932], ["Ir", "4a", 0, 0, 0], ["O", "4c", 0.4874, 0.25, 0.5751], ["O", "8d", 0.208, 0.5385, 0.7078]], "relaxed_in": "r²SCAN", "starting_structure": "a calculated one from the Materials Project"}, "ground_state": {"method": "r²SCAN", "program": "dft", "energy_above_hull_meV_per_atom": 50, "magnetic_order": "ferromagnetic"}, "notes_on_the_results": {"notes": ["The conductivity would be 15% higher without four-phonon scattering, and unchanged in the relaxation-time approximation.", "Our own correction for the longest sound waves, which phono3py's mesh samples poorly, gives 13% of the conductivity.", "Tunnelling isn't calculated again for the mean values without four-phonon scattering, with one isotope of each element and in grains, but is held at 0.49 W/(m K).", "By the fitted force constants, the lowest optical mode at Γ is 95 cm⁻¹, with 54% of its kinetic energy on Ir, 35% on Sr and 11% on O (11% on O2); and the lowest mode of the waves that double the cell, at q = (0, 1/2, 0), is 57 cm⁻¹, moving the atoms mostly along c, with 54% of its kinetic energy on Ir, 31% on Sr and 14% on O.", "A separate calculation of its harmonic spectrum, by frozen waves, found no imaginary mode at its own wavevectors.", "The remaining notes are on the crystal's structure and ground state.", "The crystal lies 50 meV per atom above another structure of this formula, one built by analogy with a form of CaIrO₃, in space group Cmcm.", "The moments vanish in a run with spin–orbit coupling, so the magnetic order that is given may exist only without it."]}, "run_times": {"this_property": ["Drawing of randomly displaced supercells: 2 s on 4 vCPUs (AMD EPYC).", "r²SCAN single point, 74 runs (spin-polarised): from 65 s (60 atoms, 30 k-points) to 3.9 min (100 atoms, 36 k-points) on 16 vCPUs (AMD EPYC), summing to 2.6 h.", "phono3py and FourPhonon, phonon Boltzmann transport with three-phonon scattering and randomly sampled four-phonon processes, after a fit of force constants to given forces (20 atoms, 405 three-phonon q-points): 5.4 min on 16 vCPUs (AMD EPYC).", "Together these used 42 vCPU-hours."]}}